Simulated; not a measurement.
{"formula": "Zr2N2Se", "space_group": "P6_3/mmc", "property": "self-trapping of a carrier as a small polaron", "of": {"carrier": "hole"}, "method": {"name": "r²SCAN supercell at one k-point, searched from several distortions in PBEsol, with the carrier's self-interaction avoided by taking its energy from an orbital of the distorted, neutral cell and its forces from a run with a twentieth of it", "program": "VASP 6.6.1, with our DFT code for the permittivities", "known_error": "In 34 cases in oxides and halides, of which only three were free holes, it agreed with measurement on whether a carrier traps itself."}, "notes": ["A starting distortion around a single atom was calculated for Se and N, and for no other element."], "caution": "The crystal's structure or ground state is in some doubt; see the notes after the results.", "structure": {"cell": {"a": 3.653, "c": 13.259}, "sites": [["Zr", "4f", "1/3", "2/3", 0.0982], ["N", "4f", "1/3", "2/3", 0.5658], ["Se", "2b", 0, 0, 0.25]], "relaxed_in": "r²SCAN", "starting_structure": "a calculated one from the Materials Project"}, "values": {"trapping_energy_eV": 0.0}, "ground_state": {"method": "r²SCAN", "program": "our DFT code", "energy_above_hull_meV_per_atom": 0, "magnetic_order": "none"}, "notes_on_the_results": {"notes": ["The supercell has 70 atoms, and its images lie 9.7 Å apart. In that cell, at one mean-value k-point, away from Γ, VASP relaxed three starting distortions with PBEsol, in which none bound the hole, and then the likeliest of them with r²SCAN. In r²SCAN, at that k-point, the undistorted cell's highest filled orbital is 51% on N, 36% on Se and 12% on Zr, counting only what lies within spheres about the atoms.", "No self-trapped hole was found. From the likeliest starting structure it spread too far to count as localised in both functionals, even when the forces that it exerts on the atoms were artificially increased. So the trapping energy is given as 0. A large polaron, wider than the cell, isn't ruled out.", "The remaining notes are on the crystal's structure and ground state.", "Learned potentials relaxed some other structures of this formula and put them higher, and DFT didn't calculate them, so one may still be lower.", "At its size, the gap in r²SCAN is typically 20 to 40% too narrow, by our tests, and can be under half the real one."]}, "run_times": {"this_property": ["Our DFT code, r²SCAN single point (10 atoms, 98 k-points): 6 s on 4 vCPUs (Intel Xeon Platinum 8488C).", "Our DFT code, r²SCAN DFPT Γ-point phonons, permittivity and Born charges with their ground state (10 atoms, 128 k-points, further k-points of its own for the field's response): 19 s on 16 vCPUs (AMD EPYC).", "pydefect, finite-size charge corrections, 3 runs: 2 to 4 s each on 4 vCPUs (AMD EPYC), summing to 9 s."]}}